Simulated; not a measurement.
{"formula": "Zr4Ge3Si", "space_group": "Pm", "property": "Bader charges", "method": {"name": "r²SCAN, with Bader's analysis of the density", "program": "our DFT code", "known_error": "In our tests on over 100 crystals, our DFT code's and VASP's mean charges of an element differed by 0.01 e in the median, and by about 0.3 e at most, in perchlorates, where our DFT code's match a calculation with all the electrons."}, "notes": ["Sites are numbered by element in the order of the structure's list, and are given only where an element's atoms differ by 0.05 e or more.", "A Bader charge is not an oxidation state: in a salt it's usually smaller, and in an alloy it also counts how the atoms share the space.", "Our own script averages the atoms' charges, and gives any maximum of the density on a bond between two like atoms of a non-metal or metalloid to those atoms.", "Electrons between the atoms, as in an electride, count as an atom's unless the density has a maximum there."], "values": {"mean_charges_e": {"Zr": 1.35, "Ge": -1.35, "Si": -1.34}, "charges_of_unlike_sites_e": {"Ge1": -1.34, "Ge2": -1.4, "Ge3": -1.32}, "mean_basin_volumes_Å3": {"Zr": 15.4, "Ge": 21.8, "Si": 21.0}}, "structure": {"cell": {"a": 5.386, "b": 3.877, "c": 7.089, "beta": 90.18}, "sites": [["Zr", "1a", 0, 0, 0], ["Zr", "1a", 0.2386, 0, 0.5112], ["Zr", "1b", 0.4924, 0.5, 0.8562], ["Zr", "1b", 0.7383, 0.5, 0.3608], ["Ge", "1a", 0.5216, 0, 0.1338], ["Ge", "1a", 0.7253, 0, 0.6378], ["Ge", "1b", 0.2157, 0.5, 0.2307], ["Si", "1b", 0.0124, 0.5, 0.7276]], "relaxed_in": "r²SCAN", "starting_structure": "a calculated one from the Open Quantum Materials Database"}, "ground_state": {"method": "r²SCAN", "program": "our DFT code", "energy_above_hull_meV_per_atom": 5, "magnetic_order": "none"}, "run_times": {"this_property": ["Our DFT code, r²SCAN single point with Bader charges (8 atoms, 630 k-points): 18 s on 16 vCPUs (AMD EPYC)."]}}